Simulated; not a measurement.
{"formula": "GeN2", "space_group": "Pa-3", "property": "core-level binding energy in X-ray photoemission", "of": {"line": "N 1s"}, "method": {"name": "HSE06 without the valence electrons' spin–orbit coupling, with a core electron taken out of one atom in a supercell of 96 atoms, and the valence electrons relaxed (ΔSCF)", "program": "dft", "known_error": "In our tests without moments, this calculation in HSE06 missed 25 measured lines of B to Ti by 0.45 eV on average, mostly on the low side."}, "notes": ["The hole leaves the supercell charged. The DFT code adds 0.33 eV for its periodic images, with the electrons' permittivity of 6.7 that it gives in r²SCAN.", "Counted from the valence band's top, an energy tells as much of that top as of the atom's charge, and a spectrum that is counted from the Fermi level would lie higher.", "The energies are the calculation's own, with no measured line to set their scale. In the supercell, the DFT code's search for a lower state of the electrons was off. Satellites, vibrations and surfaces are left out.", "The remaining notes are on the crystal's structure and ground state.", "The gap in r²SCAN is typically 20 to 30% too narrow, by our tests."], "values": {"binding_energy_from_the_valence_band_top_eV": 397.24, "counted_from": "the valence band's top"}, "structure": {"cell": {"a": 4.678}, "sites": [["Ge", "4a", 0, 0, 0], ["N", "8c", 0.4103, 0.4103, 0.4103]], "relaxed_in": "r²SCAN", "starting_structure": "a calculated one from the Open Quantum Materials Database"}, "ground_state": {"method": "r²SCAN", "program": "dft", "energy_above_hull_meV_per_atom": 325, "magnetic_order": "none"}, "notes_on_the_results": {"notes": ["The same calculation in plain r²SCAN gives 398.17 eV. Part of that difference is the core's own, and alike in all of the element's crystals."]}, "run_times": {"this_property": ["HSE06 single point (12 atoms, 32 k-points): 6 s on 16 vCPUs (AMD EPYC).", "r²SCAN DFPT permittivity and Born charges with their ground state (12 atoms, 250 k-points, further k-points of its own for the field's response): 6 s on 16 vCPUs (AMD EPYC).", "pydefect, image-charge correction: 2 s on 4 vCPUs (Intel Xeon).", "HSE06 ΔSCF core-level binding energy from a ground state and a spin-polarised core-hole run (96 atoms, 4 k-points): 10 min on 16 vCPUs (AMD EPYC).", "r²SCAN single point (12 atoms, 32 k-points): 4 s on 4 vCPUs (AMD EPYC).", "r²SCAN ΔSCF core-level binding energy from a ground state and a spin-polarised core-hole run (96 atoms, 4 k-points): 41 s on 16 vCPUs (AMD EPYC).", "Together these used 2.9 vCPU-hours."]}}